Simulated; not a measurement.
{"formula": "TmMoO4Cl", "space_group": "C2/m", "property": "orbital make-up of the electronic states", "method": {"name": "r²SCAN, with Löwdin's projections of the states", "program": "our DFT code", "known_error": "In our tests on 61 crystals, our DFT code and VASP agreed within 0.05 eV on a centre and 1 point on a share nine times in ten, but another choice of orbitals often changes a share by 10 to 60% of itself, and typically moves a centre by 0.1 eV, or by 0.3 for an early metal's d and 0.7 for a metal's p."}, "notes": ["Our DFT code projects the states on free atoms' orbitals, made orthogonal by Löwdin's method, and our own script averages over energy, so counts and shares are approximate.", "A shell's centre is the mean energy of the middle 80% of its filled states, over all its element's atoms, and its marks are the means around their 10% and 90% points. Its count includes its share of the bonds, so a formally empty shell has one too.", "What a shell has below the lowest energy that is counted, as in the 2s bands of N, O and F, is left out, so its count can be short.", "Energies are from the valence-band top, and states are counted down to −12 eV. A shell may have gaps between its marks, so its centre is a mean and needn't be a level. Weight in a distant band can pull a mark far out, and the centre too.", "The shares of the highest filled and the lowest empty state are means over any states that are degenerate with them. Those within 0.3 eV can differ, since a flatter band nearby can outweigh that state.", "The rest of the states lies in shells that aren't named, such as most elements' outer s, or in no orbital, as between the atoms. Most metals' empty p shells aren't projected on, so their neighbours' counts and shares take in part of that weight.", "The d shell of Tm is wide enough to take in part of the neighbours' states, so its weight in the filled states can be too high.", "The remaining notes are on the crystal's structure and ground state.", "Tm is calculated as trivalent, with its 4f electrons held in the core, so their moment and levels are left out. Its PAW file is pslibrary's, regenerated with an added f projector that was set by agreement with VASP.", "Tm's empty 4f level may really lie below the conduction band, and narrow the gap.", "The gap in r²SCAN is usually too narrow, unless a real 4f level lies inside it."], "structure": {"cell": {"a": 10.124, "b": 7.128, "c": 6.766, "beta": 107.53}, "sites": [["Tm", "4i", 0.2229, 0, 0.1105], ["Mo", "4i", 0.3626, 0, 0.7314], ["O", "4i", 0.2958, 0, 0.4626], ["O", "4i", 0.456, 0, 0.1973], ["O", "8j", 0.2013, 0.3081, 0.1541], ["Cl", "4i", 0.0091, 0, 0.7648]], "relaxed_in": "r²SCAN", "starting_structure": "a calculated one from the Materials Project"}, "values": {"filled_shells": {"Tm 5d": {"electrons_per_atom": 1.2, "centre_eV": -3.31, "lower_mark_eV": -5.2, "upper_mark_eV": -1.2}, "Mo 4d": {"electrons_per_atom": 3.4, "centre_eV": -4.72, "lower_mark_eV": -5.5, "upper_mark_eV": -3.4}, "O 2p": {"electrons_per_atom": 4.7, "centre_eV": -3.03, "lower_mark_eV": -5.2, "upper_mark_eV": -1.3}, "Cl 3p": {"electrons_per_atom": 5.5, "centre_eV": -1.12, "lower_mark_eV": -2.6, "upper_mark_eV": -0.3}}, "shares_within_0.3_eV_of_the_valence_band_top_percent": {"Cl 3p": 93, "Tm 5d": 3, "O 2p": 2, "the rest": 1}, "shares_within_0.3_eV_of_the_conduction_band_bottom_percent": {"Mo 4d": 54, "O 2p": 26, "Tm 5d": 15, "Cl 3p": 1, "the rest": 4}, "shares_of_the_highest_filled_state_percent": {"Cl 3p": 93, "Tm 5d": 3, "O 2p": 2, "the rest": 1}, "shares_of_the_lowest_empty_state_percent": {"Mo 4d": 54, "O 2p": 22, "Tm 5d": 19, "Cl 3p": 3, "the rest": 3}}, "ground_state": {"method": "r²SCAN", "program": "our DFT code", "energy_above_hull_meV_per_atom": 0, "magnetic_order_without_4f_moments": "none"}, "run_times": {"this_property": ["Our DFT code, r²SCAN single point with density of states (14 atoms, 100 k-points, 900-point k-mesh for the density of states): 25 s on 16 vCPUs (AMD EPYC)."]}}